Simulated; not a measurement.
{"formula": "Na8SnSi6O18", "space_group": "R-3m", "property": "Seebeck coefficient against doping and temperature", "of": {"carriers": "electrons"}, "method": {"name": "Boltzmann equation at a constant relaxation time, on HSE06's bands with spin–orbit coupling, as our own script fitted them to its levels and r²SCAN's", "program": "The DFT code and BoltzTraP2 26.3.1", "known_error": "In our only tests with gaps over 1 eV in r²SCAN, on three oxides and TiCoSb, whose gaps reach 2.2 eV, it fell short of all 14 measured coefficients, typically by a third."}, "notes": ["BoltzTraP2 interpolated the bands from 66 k-points that symmetry leaves distinct, and misses further points near the edges by about 3 meV.", "Each mass is that of one parabolic band with as many electrons and the same conductivity or Seebeck coefficient.", "The values without an axis are for grains of all orientations side by side.", "While one sign of carrier conducts, the coefficient depends on how the relaxation time changes with energy, and not on its length. The second set of values has scattering in proportion to the density of states, which in doped crystals missed measurements by more, nearly always falling short, and sometimes had the wrong sign.", "The highest power factor is sought among the dopings of 10¹⁷ to 10²¹ per cm³ that give the coefficient the carriers' own sign, and leave the Fermi level within 0.5 eV of the gap.", "Doping only moves the Fermi level in the static crystal's bands, which is crude at 10²¹ per cm³. Phonon drag and polarons are left out, and whether the crystal can be so doped or so heated isn't calculated.", "The remaining notes are on the crystal's structure and ground state.", "The gap in r²SCAN is typically 20 to 30% too narrow, by our tests."], "caution": "Some of these results are doubtful; see the notes after them.", "structure": {"cell": {"a": 10.195, "c": 13.205}, "sites": [["Na", "6c", 0, 0, 0.2433], ["Na", "9d", 0.5, 0, 0.5], ["Na", "9e", 0.5, 0, 0], ["Sn", "3a", 0, 0, 0], ["Si", "18h", 0.1522, 0.8478, 0.5692], ["O", "18g", 0.2578, 0, 0.5], ["O", "18h", 0.0894, 0.9106, 0.099], ["O", "18h", 0.1125, 0.8875, 0.6761]], "relaxed_in": "r²SCAN", "starting_structure": "a calculated one from the Materials Project"}, "values": {"net_doping_per_cm3": [1e+18, 1e+19, 1e+20, 1e+21], "seebeck_coefficient_microvolt_per_K": {"300 K": [-400, -210, -67, null], "600 K": [-490, -295, -122, null], "900 K": [-543, -347, -163, null]}, "seebeck_coefficient_with_scattering_by_density_of_states_microvolt_per_K": {"300 K": [-351, -167, -42, null], "600 K": [-441, -247, -83, null], "900 K": [-492, -296, -118, null]}, "seebeck_coefficient_by_axis_microvolt_per_K": {"a": {"300 K": [-400, -210, -67, null], "600 K": [-490, -295, -122, null], "900 K": [-544, -347, -163, null]}, "c": {"300 K": [-400, -209, -67, null], "600 K": [-490, -294, -121, null], "900 K": [-543, -346, -163, null]}}, "conductivity_over_relaxation_time_1e18_per_ohm_m_s": {"300 K": [0.057, 0.57, 5.4, null], "600 K": [0.055, 0.55, 5.3, null], "900 K": [0.053, 0.53, 5.1, null]}, "conductivity_over_relaxation_time_by_axis_1e18_per_ohm_m_s": {"a": {"300 K": [0.059, 0.58, 5.6, null], "600 K": [0.057, 0.56, 5.4, null], "900 K": [0.055, 0.54, 5.3, null]}, "c": {"300 K": [0.054, 0.54, 5.1, null], "600 K": [0.052, 0.52, 5.0, null], "900 K": [0.05, 0.5, 4.8, null]}}, "fermi_level_above_the_conduction_band_bottom_eV": {"300 K": [-0.05, 0.02, 0.15, null], "600 K": [-0.17, -0.04, 0.14, null], "900 K": [-0.3, -0.11, 0.11, null]}, "conductivity_mass_in_electron_masses": {"300 K": [0.49, 0.5, 0.52, null], "600 K": [0.51, 0.51, 0.53, null], "900 K": [0.53, 0.53, 0.55, null]}, "seebeck_mass_in_electron_masses": {"300 K": [0.48, 0.48, 0.49, null], "600 K": [0.49, 0.49, 0.49, null], "900 K": [0.49, 0.49, 0.49, null]}, "highest_power_factor_over_relaxation_time_1e10_W_per_m_K2_s": {"300 K": 2.9, "600 K": 7.9, "900 K": 14}, "doping_at_that_power_factor_per_cm3": {"300 K": 3e+19, "600 K": 8e+19, "900 K": 1e+20}, "seebeck_coefficient_at_that_power_factor_microvolt_per_K": {"300 K": -130, "600 K": -136, "900 K": -142}, "gap_of_these_bands_eV": 5.96}, "ground_state": {"method": "r²SCAN", "program": "dft", "energy_above_hull_meV_per_atom": 0, "magnetic_order": "none"}, "notes_on_the_results": {"notes": ["The bands are r²SCAN's, corrected by a fit to HSE06's own levels at 36 k-points. Near the edges the fit misses a point that is left out of it by about 5 meV, on average.", "The bands have a gap of 5.96 eV, against a gap of 4.87 eV in r²SCAN with spin–orbit coupling.", "Within 0.3 eV of their bottom, the conduction bands have minima at Γ (one valley).", "A null Seebeck coefficient at one doping is where the Fermi level would lie over 0.5 eV beyond the gap, which wasn't calculated."]}, "run_times": {"this_property": ["r²SCAN+SOC single point with band energies, 4 runs (33 atoms, 3×3×3 k-mesh): from 19 s (bands at 18 k-points) to 72 s (bands at 72 k-points) on 16 vCPUs, summing to 2.5 min.", "Gaussian-process model of a hybrid's correction to the bands, 3 runs: 1 s each on 4 vCPUs (AMD EPYC), summing to 3 s.", "HSE06+SOC single point with band energies, 5 runs (33 atoms, 3×3×3 k-mesh, bands at 6 k-points, light settings): 6.3 to 9.0 min each on 16 vCPUs (Intel Xeon), summing to 39 min.", "BoltzTraP2, band interpolation and Boltzmann transport (33 atoms, 18 bands, 66 irreducible k-points): 4 s on 4 vCPUs (AMD EPYC).", "BoltzTraP2, band interpolation and search for valleys (33 atoms, 18 bands, 66 irreducible k-points): 1 s on 4 vCPUs (AMD EPYC).", "Together these used 11 vCPU-hours."]}}